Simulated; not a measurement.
{"formula": "Na3Ni2HfO6", "space_group": "C2/m", "property": "magnetic ground state among collinear orders", "method": {"name": "r²SCAN+U (U = 2.4 eV on Ni)", "program": "dft", "known_error": "On oxides and halides with a U in our tests, it told rightly whether a magnet has a net moment or is an antiferromagnet in 158 of 184, missed measured ordered moments by 0.3 μB on average, and gave an order to 10 of 11 that really have none. Its competing phases and elements may have used any of our builds. Put on one zero, their energies agreed within 0.13 meV per atom in nine of ten, but about one magnetic run in fifty ended in another state."}, "notes": ["The moments are spins alone, and a site's is that within a sphere whose radius is about 0.4 of its atom's shortest bond.", "A label such as O2 counts that element's sites, in the structure's order.", "The values with spin–orbit coupling rest on a further run, with no atom moved and the spins started along c. All the others leave it out."], "caution": "Some of these results are doubtful; see the notes after them.", "structure": {"cell": {"a": 5.342, "b": 9.036, "c": 5.694, "beta": 108.78}, "sites": [["Na", "2a", 0, 0, 0], ["Na", "4g", 0, 0.3267, 0], ["Ni", "4h", 0, 0.1682, 0.5], ["Hf", "2d", 0, 0.5, 0.5], ["O", "4i", 0.2263, 0, 0.6994], ["O", "8j", 0.2286, 0.3304, 0.7087]], "relaxed_in": "r²SCAN+U (U = 2.4 eV on Ni)", "starting_structure": "a calculated one from the Alexandria database"}, "values": {"magnetic_order": "antiferromagnetic", "kind_of_order_is_decided_in_this_method": false, "net_moment_μB_per_formula_unit": 0.0, "site_moments_μB": {"Ni": [1.48, -1.48], "O2": [0.09, -0.09]}, "with_spin_orbit": {"sizes_of_spin_moments_μB": {"Ni": 1.48}}, "without_it_on_the_same_k_points": {"sizes_of_spin_moments_μB": {"Ni": 1.48}}, "list_of_orders": [{"order": "the ground state's order (spins opposed in 2/3 of the Ni–Ni pairs at 3.05 Å, all at 5.65 Å and none at 5.69 Å)", "energy_meV_per_magnetic_atom": -2.3}, {"order": "spins opposed in 2/3 of the Ni–Ni pairs at 3.05 Å, none at 5.65 Å and all at 5.69 Å", "energy_meV_per_magnetic_atom": -1.7}, {"order": "parallel spins", "energy_meV_per_magnetic_atom": 0}, {"order": "spins opposed in none of the Ni–Ni pairs at 3.05 Å, all at 5.65 Å and all at 5.69 Å", "energy_meV_per_magnetic_atom": 0.1}, {"order": "spins opposed in all of the Ni–Ni pairs at 3.05 Å, all at 5.65 Å and none at 5.69 Å", "energy_meV_per_magnetic_atom": 64}]}, "ground_state": {"method": "r²SCAN+U", "program": "dft", "energy_above_hull_meV_per_atom": 47}, "notes_on_the_results": {"notes": ["By their coarse meshes of k-points, the list's energies can be several meV off.", "The magnetic order is undecided, since the lowest states are too close to rank with confidence. One of them has a net moment of 3.0 μB per formula unit, and the values are for another. Spins are opposed in 2/3 of the Ni–Ni pairs at 3.05 Å. The spins form alternating (100) layers, 2.5 Å apart.", "This is the lowest state found from 15 collinear starts. The list's distances and energies, per Ni, are from rougher runs with fewer k-points, on the structure relaxed from parallel spins. With the full k-points, and relaxed only where that promised a gain, this state lies 2.2 meV per Ni below parallel spins. Relaxing this order promised next to no gain, so its structure is the one to which the parallel start relaxed. The list leaves out further states, from +4.4 up.", "The electrons with a U may settle in several states, and this is the lowest that a search found in this cell.", "The crystal comes out as a metal with its U, which suits insulators: a U favours moments, and an order of charges or orbitals that would open a gap can be missed."]}}